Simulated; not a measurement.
{"material": "amorphous Zn₀.₈Tm₀.₂O₀.₉₄N₀.₁ on GaN", "family": "amorphous insulators on GaN and silicon carbide", "design": {"channel": "GaN", "host": "Zn", "guest": "Tm", "share": 0.2, "nitrogen": 0.1}, "what": "one periodic stack of amorphous Zn₀.₈Tm₀.₂O₀.₉₄N₀.₁ and GaN(0001), with two interfaces", "formula": "Ga120Tm13Zn52H18N127O70", "method": "Quenched from the melt with the learned potential PET-MAD, and partly relaxed in r²SCAN (our DFT code) with the channel's inner planes held. The barriers use this stack's line-up, HSE06 edges for the channel, and dielectric-dependent PBE0 edges for the vibrating glass. The channel is two mirrored halves, whose backs are capped with hydrogen and face each other across a gap.", "check_against_measurements": {"summary": "Barriers for holes were compared with 18 photoemission values from three groups, mostly of simple oxides on GaN. A change of insulator within one group's values was 0.63 eV off, against 1.03 eV for predicting no change, but among the metal oxides alone it was hardly better than predicting no change. Barriers for electrons failed the same check (1.6 eV off, no better than no change), and oxynitrides, the interface's own dipole and the other properties are unchecked.", "properties": {"barrier for holes": {"bar": "missed, with an error in a change of 0.63 eV, where 0.5 was allowed and predicting no change gives 1.03", "least_change_taken_as_resolved": "0.65 eV"}}, "failed": {"barrier for electrons": "an error in a change of 1.63 eV, against a bar of 0.50 and 1.60 for predicting no change"}}, "known_limit": "Against 12 measured cases on GaN and SiC, ten of this method's conduction edges were within about 0.8 eV, as often high as low. MgO's was about 3 eV too low, and that of an oxide of Al and Ti 1.5 eV too high. So a change in the barrier for electrons between insulators was no better than predicting none. Where our DFT code holds a lanthanide's 4f shell in the core, it uses pslibrary's PAW files with an added f projector. That projector was set by agreement with VASP, so a repeat in VASP isn't wholly independent.", "caveats": ["The learned potential treated Tm as Lu. DFT has Tm with its 4f shell in the core, so the edges leave out any 4f levels.", "By our own rule, a cell is partly crystallised if its cations' strongest Bragg peak is over half a perfect crystal's. Glassy ones have 0.15 to 0.4 of it, and some lie between.", "The hybrid's gaps of these glasses can miss those of real films by about 2 eV either way. Silica's is 9.9 eV against a measured 8.9 (Afanas'ev and Stesmans, 2000), and MgO's barriers on GaN are 2.3 eV for holes and 0.1 for electrons, against a measured 1.2 and 2.8 (Supardan and colleagues, 2019)."], "against_photoemission": "This very pair wasn't compared. In the check's ZnO on GaN, the barrier for holes is 0.71 eV below one group's measured value. Nitrogen moves the valence edge, and this design may miss by another amount.", "quench_ps": 15.0, "partly_crystallised": false, "strongest_bragg_peak_of_the_cations": 0.328, "barriers_ev": {"electrons": 0.003, "holes": -0.126}, "r2scan_gap_at_one_k_point_ev": 1.54, "largest_force_left_ev_angstrom": 0.058, "structure_from_learned_potential": {"lattice_angstrom": [[9.567, 5.524, 0.0], [-9.567, 5.524, 0.0], [0.0, 0.0, 47.959]], "sites_fractional": [["Ga", 0.0022, 0.5015, 0.5857], ["Ga", 0.1673, 0.8342, 0.5853], ["Ga", 0.996, 0.0017, 0.5855], ["Ga", 0.1671, 0.3341, 0.5847], ["Ga", 0.3315, 0.6651, 0.5839], ["Ga", 0.3339, 0.1636, 0.5839], ["Ga", 0.4979, 0.4986, 0.585], ["Ga", 0.665, 0.8302, 0.5886], ["Ga", 0.4961, 0.9966, 0.5827], ["Ga", 0.6664, 0.3375, 0.5833], ["Ga", 0.8327, 0.6653, 0.586], ["Ga", 0.8312, 0.1663, 0.5847], ["N", 0.1653, 0.6671, 0.5716], ["N", 0.3302, 0.9973, 0.5704], ["N", 0.1651, 0.1658, 0.5721], ["N", 0.3324, 0.4986, 0.5714], ["N", 0.5012, 0.8303, 0.5717], ["N", 0.498, 0.3334, 0.5711], ["N", 0.6667, 0.6658, 0.5729], ["N", 0.8285, 0.9979, 0.5725], ["N", 0.666, 0.1683, 0.5715], ["N", 0.8365, 0.5026, 0.5719], ["N", 0.998, 0.8342, 0.5729], ["N", 0.9993, 0.3332, 0.5722], ["Ga", 0.1665, 0.6669, 0.5309], ["Ga", 0.3326, 0.9994, 0.5302], ["Ga", 0.1662, 0.1664, 0.531], ["Ga", 0.3334, 0.4997, 0.5307], ["Ga", 0.501, 0.8326, 0.531], ["Ga", 0.4996, 0.3335, 0.5305], ["Ga", 0.6669, 0.6672, 0.5316], ["Ga", 0.8321, 0.999, 0.5314], ["Ga", 0.6668, 0.1669, 0.5306], ["Ga", 0.8343, 0.501, 0.5309], ["Ga", 0.9998, 0.8334, 0.5315], ["Ga", 0.9999, 0.3335, 0.531], ["N", 0.0, 0.5, 0.5175], ["N", 0.1667, 0.8333, 0.5175], ["N", 0.0, 0.0, 0.5175], ["N", 0.1667, 0.3333, 0.5175], ["N", 0.3333, 0.6667, 0.5175], ["N", 0.3333, 0.1667, 0.5175], ["N", 0.5, 0.5, 0.5175], ["N", 0.6667, 0.8333, 0.5175], ["N", 0.5, 0.0, 0.5175], ["N", 0.6667, 0.3333, 0.5175], ["N", 0.8333, 0.6667, 0.5175], ["N", 0.8333, 0.1667, 0.5175], ["Ga", 0.0, 0.5, 0.4767], ["Ga", 0.1667, 0.8333, 0.4767], ["Ga", 0.0, 0.0, 0.4767], ["Ga", 0.1667, 0.3333, 0.4767], ["Ga", 0.3333, 0.6667, 0.4767], ["Ga", 0.3333, 0.1667, 0.4767], ["Ga", 0.5, 0.5, 0.4767], ["Ga", 0.6667, 0.8333, 0.4767], ["Ga", 0.5, 0.0, 0.4767], ["Ga", 0.6667, 0.3333, 0.4767], ["Ga", 0.8333, 0.6667, 0.4767], ["Ga", 0.8333, 0.1667, 0.4767], ["N", 0.1667, 0.6667, 0.4634], ["N", 0.3333, 1.0, 0.4634], ["N", 0.1667, 0.1667, 0.4634], ["N", 0.3333, 0.5, 0.4634], ["N", 0.5, 0.8333, 0.4634], ["N", 0.5, 0.3333, 0.4634], ["N", 0.6667, 0.6667, 0.4634], ["N", 0.8333, 1.0, 0.4634], ["N", 0.6667, 0.1667, 0.4634], ["N", 0.8333, 0.5, 0.4634], ["N", 0.0, 0.8333, 0.4634], ["N", 1.0, 0.3333, 0.4634], ["Ga", 0.1667, 0.6667, 0.4226], ["Ga", 0.3333, 1.0, 0.4226], ["Ga", 0.1667, 0.1667, 0.4226], ["Ga", 0.3333, 0.5, 0.4226], ["Ga", 0.5, 0.8333, 0.4226], ["Ga", 0.5, 0.3333, 0.4226], ["Ga", 0.6667, 0.6667, 0.4226], ["Ga", 0.8333, 1.0, 0.4226], ["Ga", 0.6667, 0.1667, 0.4226], ["Ga", 0.8333, 0.5, 0.4226], ["Ga", 0.0, 0.8333, 0.4226], ["Ga", 1.0, 0.3333, 0.4226], ["N", 0.0, 0.5, 0.4092], ["N", 0.1667, 0.8333, 0.4092], ["N", 0.0, 0.0, 0.4092], ["N", 0.1667, 0.3333, 0.4092], ["N", 0.3333, 0.6667, 0.4092], ["N", 0.3333, 0.1667, 0.4092], ["N", 0.5, 0.5, 0.4092], ["N", 0.6667, 0.8333, 0.4092], ["N", 0.5, 0.0, 0.4092], ["N", 0.6667, 0.3333, 0.4092], ["N", 0.8333, 0.6667, 0.4092], ["N", 0.8333, 0.1667, 0.4092], ["Ga", 0.0, 0.5, 0.3684], ["Ga", 0.1667, 0.8333, 0.3684], ["Ga", 0.0, 0.0, 0.3684], ["Ga", 0.1667, 0.3333, 0.3684], ["Ga", 0.3333, 0.6667, 0.3684], ["Ga", 0.3333, 0.1667, 0.3684], ["Ga", 0.5, 0.5, 0.3684], ["Ga", 0.6667, 0.8333, 0.3684], ["Ga", 0.5, 0.0, 0.3684], ["Ga", 0.6667, 0.3333, 0.3684], ["Ga", 0.8333, 0.6667, 0.3684], ["Ga", 0.8333, 0.1667, 0.3684], ["N", 0.1667, 0.6667, 0.3551], ["N", 0.3333, 1.0, 0.3551], ["N", 0.1667, 0.1667, 0.3551], ["N", 0.3333, 0.5, 0.3551], ["N", 0.5, 0.8333, 0.3551], ["N", 0.5, 0.3333, 0.3551], ["N", 0.6667, 0.6667, 0.3551], ["N", 0.8333, 1.0, 0.3551], ["N", 0.6667, 0.1667, 0.3551], ["N", 0.8333, 0.5, 0.3551], ["N", 0.0, 0.8333, 0.3551], ["N", 1.0, 0.3333, 0.3551], ["H", 0.3333, 1.0, 0.3338], ["H", 0.1667, 0.1667, 0.3338], ["H", 0.3333, 0.5, 0.3338], ["H", 0.5, 0.8333, 0.3338], ["H", 0.6667, 0.6667, 0.3338], ["H", 0.6667, 0.1667, 0.3338], ["H", 0.8333, 0.5, 0.3338], ["H", 0.0, 0.8333, 0.3338], ["H", 1.0, 0.3333, 0.3338], ["Ga", 0.9998, 0.4996, 0.0018], ["Ga", 0.1675, 0.8363, 0.9994], ["Ga", 0.9951, 0.9975, 0.0008], ["Ga", 0.1692, 0.332, 0.001], ["Ga", 0.3331, 0.6681, 0.001], ["Ga", 0.3314, 0.1657, 0.9996], ["Ga", 0.5043, 0.5053, 0.9961], ["Ga", 0.666, 0.8361, 0.0009], ["Ga", 0.4968, 0.9994, 0.9988], ["Ga", 0.6663, 0.3336, 0.0067], ["Ga", 0.8335, 0.6655, 0.9964], ["Ga", 0.8375, 0.1692, 0.9999], ["N", 0.1671, 0.6702, 0.0137], ["N", 0.3334, 0.0009, 0.0132], ["N", 0.1643, 0.1633, 0.0139], ["N", 0.3382, 0.5016, 0.0126], ["N", 0.4992, 0.8353, 0.0137], ["N", 0.4995, 0.3367, 0.0121], ["N", 0.6684, 0.6675, 0.0119], ["N", 0.8317, 0.0009, 0.0142], ["N", 0.6662, 0.1657, 0.0128], ["N", 0.8321, 0.5014, 0.0138], ["N", 0.9984, 0.8306, 0.0126], ["N", 0.0021, 0.3337, 0.0141], ["Ga", 0.1674, 0.668, 0.0543], ["Ga", 0.3332, 0.9997, 0.0539], ["Ga", 0.166, 0.1659, 0.0543], ["Ga", 0.3347, 0.5004, 0.0537], ["Ga", 0.5001, 0.8336, 0.0542], ["Ga", 0.498, 0.3343, 0.0542], ["Ga", 0.6671, 0.6662, 0.0531], ["Ga", 0.8333, 0.9999, 0.0545], ["Ga", 0.6666, 0.1646, 0.0546], ["Ga", 0.8348, 0.5024, 0.0548], ["Ga", 0.9998, 0.8326, 0.0535], ["Ga", 0.0004, 0.3331, 0.0544], ["N", 0.0, 0.5, 0.0675], ["N", 0.1667, 0.8333, 0.0675], ["N", 0.0, 0.0, 0.0675], ["N", 0.1667, 0.3333, 0.0675], ["N", 0.3333, 0.6667, 0.0675], ["N", 0.3333, 0.1667, 0.0675], ["N", 0.5, 0.5, 0.0675], ["N", 0.6667, 0.8333, 0.0675], ["N", 0.5, 0.0, 0.0675], ["N", 0.6667, 0.3333, 0.0675], ["N", 0.8333, 0.6667, 0.0675], ["N", 0.8333, 0.1667, 0.0675], ["Ga", 0.0, 0.5, 0.1083], ["Ga", 0.1667, 0.8333, 0.1083], ["Ga", 0.0, 0.0, 0.1083], ["Ga", 0.1667, 0.3333, 0.1083], ["Ga", 0.3333, 0.6667, 0.1083], ["Ga", 0.3333, 0.1667, 0.1083], ["Ga", 0.5, 0.5, 0.1083], ["Ga", 0.6667, 0.8333, 0.1083], ["Ga", 0.5, 0.0, 0.1083], ["Ga", 0.6667, 0.3333, 0.1083], ["Ga", 0.8333, 0.6667, 0.1083], ["Ga", 0.8333, 0.1667, 0.1083], ["N", 0.1667, 0.6667, 0.1217], ["N", 0.3333, 1.0, 0.1217], ["N", 0.1667, 0.1667, 0.1217], ["N", 0.3333, 0.5, 0.1217], ["N", 0.5, 0.8333, 0.1217], ["N", 0.5, 0.3333, 0.1217], ["N", 0.6667, 0.6667, 0.1217], ["N", 0.8333, 1.0, 0.1217], ["N", 0.6667, 0.1667, 0.1217], ["N", 0.8333, 0.5, 0.1217], ["N", 0.0, 0.8333, 0.1217], ["N", 1.0, 0.3333, 0.1217], ["Ga", 0.1667, 0.6667, 0.1625], ["Ga", 0.3333, 1.0, 0.1625], ["Ga", 0.1667, 0.1667, 0.1625], ["Ga", 0.3333, 0.5, 0.1625], ["Ga", 0.5, 0.8333, 0.1625], ["Ga", 0.5, 0.3333, 0.1625], ["Ga", 0.6667, 0.6667, 0.1625], ["Ga", 0.8333, 1.0, 0.1625], ["Ga", 0.6667, 0.1667, 0.1625], ["Ga", 0.8333, 0.5, 0.1625], ["Ga", 0.0, 0.8333, 0.1625], ["Ga", 1.0, 0.3333, 0.1625], ["N", 0.0, 0.5, 0.1758], ["N", 0.1667, 0.8333, 0.1758], ["N", 0.0, 0.0, 0.1758], ["N", 0.1667, 0.3333, 0.1758], ["N", 0.3333, 0.6667, 0.1758], ["N", 0.3333, 0.1667, 0.1758], ["N", 0.5, 0.5, 0.1758], ["N", 0.6667, 0.8333, 0.1758], ["N", 0.5, 0.0, 0.1758], ["N", 0.6667, 0.3333, 0.1758], ["N", 0.8333, 0.6667, 0.1758], ["N", 0.8333, 0.1667, 0.1758], ["Ga", 0.0, 0.5, 0.2166], ["Ga", 0.1667, 0.8333, 0.2166], ["Ga", 0.0, 0.0, 0.2166], ["Ga", 0.1667, 0.3333, 0.2166], ["Ga", 0.3333, 0.6667, 0.2166], ["Ga", 0.3333, 0.1667, 0.2166], ["Ga", 0.5, 0.5, 0.2166], ["Ga", 0.6667, 0.8333, 0.2166], ["Ga", 0.5, 0.0, 0.2166], ["Ga", 0.6667, 0.3333, 0.2166], ["Ga", 0.8333, 0.6667, 0.2166], ["Ga", 0.8333, 0.1667, 0.2166], ["N", 0.1667, 0.6667, 0.23], ["N", 0.3333, 1.0, 0.23], ["N", 0.1667, 0.1667, 0.23], ["N", 0.3333, 0.5, 0.23], ["N", 0.5, 0.8333, 0.23], ["N", 0.5, 0.3333, 0.23], ["N", 0.6667, 0.6667, 0.23], ["N", 0.8333, 1.0, 0.23], ["N", 0.6667, 0.1667, 0.23], ["N", 0.8333, 0.5, 0.23], ["N", 0.0, 0.8333, 0.23], ["N", 1.0, 0.3333, 0.23], ["H", 0.3333, 1.0, 0.2512], ["H", 0.1667, 0.1667, 0.2512], ["H", 0.3333, 0.5, 0.2512], ["H", 0.5, 0.8333, 0.2512], ["H", 0.6667, 0.6667, 0.2512], ["H", 0.6667, 0.1667, 0.2512], ["H", 0.8333, 0.5, 0.2512], ["H", 0.0, 0.8333, 0.2512], ["H", 1.0, 0.3333, 0.2512], ["O", 0.0063, 0.3142, 0.9135], ["O", 0.9182, 0.9952, 0.8047], ["O", 0.6302, 0.5122, 0.6762], ["O", 0.1735, 0.8498, 0.9591], ["Zn", 0.39, 0.1106, 0.7937], ["Zn", 0.005, 0.1738, 0.9439], ["O", 0.1676, 0.3352, 0.6243], ["O", 0.7965, 0.4493, 0.8903], ["O", 0.123, 0.4898, 0.8697], ["O", 0.3511, 0.5157, 0.682], ["O", 0.6678, 0.3497, 0.6221], ["Zn", 0.5319, 0.5778, 0.7026], ["Zn", 0.3857, 0.839, 0.7622], ["O", 0.5545, 0.3245, 0.9221], ["Zn", 0.6577, 0.0122, 0.78], ["Zn", 0.4208, 0.7176, 0.8208], ["O", 0.8436, 0.419, 0.7635], ["Zn", 0.8854, 0.3549, 0.8003], ["Zn", 0.3331, 0.8379, 0.9428], ["Zn", 0.1506, 0.9331, 0.7618], ["N", 0.5349, 0.1314, 0.8656], ["N", 0.0774, 0.5142, 0.8002], ["O", 0.3447, 0.3081, 0.8789], ["O", 0.6349, 0.2622, 0.7209], ["Zn", 0.3104, 0.5906, 0.8857], ["Zn", 0.6709, 0.0196, 0.9461], ["Zn", 0.1649, 0.7051, 0.8757], ["Tm", 0.1426, 0.1366, 0.8106], ["O", 0.4076, 0.4823, 0.7385], ["O", 0.308, 0.1345, 0.7564], ["O", 0.6331, 0.5581, 0.8484], ["O", 0.1229, 0.4851, 0.7352], ["Zn", 0.808, 0.7445, 0.7354], ["Zn", 0.0075, 0.6676, 0.9452], ["O", 0.3294, 0.6707, 0.9622], ["O", 0.5352, 0.1703, 0.6652], ["O", 0.4909, 0.4939, 0.6241], ["Zn", 0.2111, 0.3257, 0.6905], ["Zn", 0.4108, 0.1996, 0.8626], ["Zn", 0.9964, 0.3301, 0.6414], ["Zn", 0.1807, 0.6805, 0.6444], ["Tm", 0.6987, 0.5439, 0.923], ["O", 0.3677, 0.837, 0.6636], ["O", 0.175, 0.3305, 0.9629], ["O", 0.4304, 0.6261, 0.8556], ["O", 0.3796, 0.2337, 0.8213], ["O", 0.9662, 0.9054, 0.7544], ["O", 0.3216, 0.6546, 0.6224], ["O", 0.9785, 0.9887, 0.9618], ["Zn", 0.6384, 0.9038, 0.7185], ["O", 0.0791, 0.901, 0.6744], ["Zn", 0.647, 0.1674, 0.6333], ["Zn", 0.2725, 0.284, 0.7464], ["Zn", 0.5113, 0.6211, 0.7713], ["N", 0.6992, 0.7457, 0.908], ["Zn", 0.4956, 0.8293, 0.6392], ["Tm", 0.3553, 0.3164, 0.9305], ["N", 0.8363, 0.6591, 0.9567], ["O", 0.8361, 0.4002, 0.6783], ["Tm", 0.4997, 0.6874, 0.935], ["O", 0.0268, 0.7096, 0.8548], ["Zn", 0.0395, 0.5772, 0.7574], ["Zn", 0.7617, 0.5173, 0.7822], ["Zn", 0.4488, 0.1167, 0.7335], ["O", 0.4956, 0.0498, 0.7715], ["O", 0.1623, 0.8337, 0.6241], ["Zn", 0.1686, 0.1651, 0.6377], ["Zn", 0.1779, 0.4415, 0.7774], ["Tm", 0.6562, 0.2325, 0.9027], ["O", 0.7497, 0.0515, 0.6832], ["Zn", 0.1271, 0.448, 0.8314], ["Zn", 0.7349, 0.4596, 0.7047], ["O", 0.1796, 0.7719, 0.7666], ["O", 0.523, 0.811, 0.7876], ["Zn", 0.0132, 0.7374, 0.6959], ["Zn", 0.8219, 0.0344, 0.834], ["Zn", 0.3188, 0.5927, 0.7233], ["Zn", 0.8197, 0.8227, 0.9445], ["O", 0.3652, 0.5253, 0.7998], ["O", 0.6621, 0.8436, 0.9621], ["Tm", 0.818, 0.5563, 0.8463], ["O", 0.3131, 0.995, 0.7053], ["O", 0.8248, 0.1724, 0.6245], ["Zn", 0.9685, 0.4508, 0.8957], ["Tm", 0.1138, 0.2513, 0.8828], ["Zn", 0.156, 0.0157, 0.9461], ["Tm", 0.129, 0.7524, 0.8145], ["O", 0.3244, 0.1661, 0.9621], ["O", 0.7631, 0.1501, 0.8113], ["O", 0.0296, 0.3053, 0.68], ["O", 0.6552, 0.8888, 0.8536], ["O", 0.1034, 0.6353, 0.9141], ["Zn", 0.9479, 0.0752, 0.7611], ["Zn", 0.6642, 0.6571, 0.6439], ["Zn", 0.3329, 0.5073, 0.6416], ["O", 0.3339, 0.1577, 0.6222], ["Zn", 0.8632, 0.8106, 0.7919], ["O", 0.6846, 0.7594, 0.7104], ["Zn", 0.316, 0.8139, 0.7021], ["O", 0.8364, 0.661, 0.6264], ["O", 0.1863, 0.9662, 0.8046], ["Zn", 0.6291, 0.7037, 0.8687], ["O", 0.1268, 0.244, 0.7753], ["O", 0.315, 0.7966, 0.8435], ["N", 0.4363, 0.7921, 0.7272], ["O", 0.669, 0.041, 0.9059], ["O", 0.1412, 0.1431, 0.9183], ["O", 0.5179, 0.5166, 0.9564], ["Zn", 0.6461, 0.2002, 0.8332], ["Tm", 0.4979, 0.916, 0.8716], ["Zn", 0.764, 0.2412, 0.7457], ["O", 0.496, 0.9944, 0.9603], ["O", 0.8842, 0.6258, 0.7229], ["O", 0.2833, 0.2117, 0.6716], ["Zn", 0.793, 0.9987, 0.646], ["N", 0.6606, 0.8216, 0.6291], ["O", 0.1227, 0.6539, 0.6844], ["O", 0.1079, 0.1701, 0.718], ["Tm", 0.4928, 0.3306, 0.6509], ["O", 0.4908, 0.9953, 0.6207], ["Tm", 0.412, 0.435, 0.8371], ["O", 0.1703, 0.3023, 0.838], ["Zn", 0.1751, 0.0551, 0.7019], ["O", 0.0004, 0.506, 0.9644], ["Zn", 0.6921, 0.1936, 0.6877], ["Tm", 0.3256, 0.9979, 0.6552], ["Zn", 0.7794, 0.9489, 0.8916], ["Zn", 0.838, 0.4908, 0.6427], ["O", 0.3272, 0.4942, 0.9167], ["O", 0.9048, 0.672, 0.806], ["Zn", 0.9179, 0.1446, 0.7075], ["O", 0.9909, 0.0094, 0.6252], ["O", 0.7373, 0.3855, 0.8182], ["O", 0.8398, 0.165, 0.9618], ["Zn", 0.0251, 0.4637, 0.6978], ["Tm", 0.1502, 0.4862, 0.9411], ["O", 0.3971, 0.784, 0.9072], ["O", 0.0073, 0.5019, 0.6252], ["N", 0.785, 0.0776, 0.7441], ["O", 0.6983, 0.6474, 0.7714], ["Zn", 0.9952, 0.8414, 0.6383], ["O", 0.9313, 0.0768, 0.8686]]}, "structure_after_r2scan": {"lattice_angstrom": [[9.567, 5.524, 0.0], [-9.567, 5.524, 0.0], [0.0, 0.0, 47.959]], "sites_fractional": [["Ga", 0.0031, 0.501, 0.5857], ["Ga", 0.168, 0.8337, 0.5854], ["Ga", 0.9971, 0.0015, 0.5856], ["Ga", 0.1678, 0.3334, 0.5848], ["Ga", 0.3323, 0.6645, 0.5839], ["Ga", 0.3349, 0.1634, 0.5841], ["Ga", 0.4987, 0.4981, 0.5851], ["Ga", 0.666, 0.8296, 0.5887], ["Ga", 0.4971, 0.9961, 0.5828], ["Ga", 0.6672, 0.3372, 0.5835], ["Ga", 0.8336, 0.6649, 0.5862], ["Ga", 0.8321, 0.1659, 0.5847], ["N", 0.1662, 0.6667, 0.5715], ["N", 0.3311, 0.9971, 0.5704], ["N", 0.1662, 0.1656, 0.572], ["N", 0.3333, 0.498, 0.5713], ["N", 0.502, 0.8298, 0.5716], ["N", 0.499, 0.3331, 0.5711], ["N", 0.6676, 0.6652, 0.5728], ["N", 0.8297, 0.9978, 0.5724], ["N", 0.6668, 0.1682, 0.5714], ["N", 0.8374, 0.5024, 0.5718], ["N", 0.9988, 0.8339, 0.5728], ["N", 0.0002, 0.3329, 0.5721], ["Ga", 0.1665, 0.6669, 0.531], ["Ga", 0.3326, 0.9994, 0.5304], ["Ga", 0.1664, 0.1664, 0.5312], ["Ga", 0.3335, 0.4996, 0.5308], ["Ga", 0.5011, 0.8326, 0.5311], ["Ga", 0.4997, 0.3336, 0.5307], ["Ga", 0.667, 0.6671, 0.5317], ["Ga", 0.8322, 0.999, 0.5315], ["Ga", 0.6669, 0.167, 0.5308], ["Ga", 0.8345, 0.5011, 0.531], ["Ga", 0.9998, 0.8334, 0.5316], ["Ga", 0.0001, 0.3335, 0.5312], ["N", 0.0, 0.5, 0.5175], ["N", 0.1667, 0.8333, 0.5175], ["N", 0.0, 0.0, 0.5175], ["N", 0.1667, 0.3333, 0.5175], ["N", 0.3333, 0.6667, 0.5175], ["N", 0.3333, 0.1667, 0.5175], ["N", 0.5, 0.5, 0.5175], ["N", 0.6667, 0.8333, 0.5175], ["N", 0.5, 0.0, 0.5175], ["N", 0.6667, 0.3333, 0.5175], ["N", 0.8333, 0.6667, 0.5175], ["N", 0.8333, 0.1667, 0.5175], ["Ga", 0.0, 0.5, 0.4767], ["Ga", 0.1667, 0.8333, 0.4767], ["Ga", 0.0, 0.0, 0.4767], ["Ga", 0.1667, 0.3333, 0.4767], ["Ga", 0.3333, 0.6667, 0.4767], ["Ga", 0.3333, 0.1667, 0.4767], ["Ga", 0.5, 0.5, 0.4767], ["Ga", 0.6667, 0.8333, 0.4767], ["Ga", 0.5, 0.0, 0.4767], ["Ga", 0.6667, 0.3333, 0.4767], ["Ga", 0.8333, 0.6667, 0.4767], ["Ga", 0.8333, 0.1667, 0.4767], ["N", 0.1667, 0.6667, 0.4634], ["N", 0.3333, 1.0, 0.4634], ["N", 0.1667, 0.1667, 0.4634], ["N", 0.3333, 0.5, 0.4634], ["N", 0.5, 0.8333, 0.4634], ["N", 0.5, 0.3333, 0.4634], ["N", 0.6667, 0.6667, 0.4634], ["N", 0.8333, 1.0, 0.4634], ["N", 0.6667, 0.1667, 0.4634], ["N", 0.8333, 0.5, 0.4634], ["N", 0.0, 0.8333, 0.4634], ["N", 1.0, 0.3333, 0.4634], ["Ga", 0.1667, 0.6667, 0.4226], ["Ga", 0.3333, 1.0, 0.4226], ["Ga", 0.1667, 0.1667, 0.4226], ["Ga", 0.3333, 0.5, 0.4226], ["Ga", 0.5, 0.8333, 0.4226], ["Ga", 0.5, 0.3333, 0.4226], ["Ga", 0.6667, 0.6667, 0.4226], ["Ga", 0.8333, 1.0, 0.4226], ["Ga", 0.6667, 0.1667, 0.4226], ["Ga", 0.8333, 0.5, 0.4226], ["Ga", 0.0, 0.8333, 0.4226], ["Ga", 1.0, 0.3333, 0.4226], ["N", 0.0, 0.5, 0.4092], ["N", 0.1667, 0.8333, 0.4092], ["N", 0.0, 0.0, 0.4092], ["N", 0.1667, 0.3333, 0.4092], ["N", 0.3333, 0.6667, 0.4092], ["N", 0.3333, 0.1667, 0.4092], ["N", 0.5, 0.5, 0.4092], ["N", 0.6667, 0.8333, 0.4092], ["N", 0.5, 0.0, 0.4092], ["N", 0.6667, 0.3333, 0.4092], ["N", 0.8333, 0.6667, 0.4092], ["N", 0.8333, 0.1667, 0.4092], ["Ga", 0.0, 0.5, 0.3684], ["Ga", 0.1667, 0.8333, 0.3684], ["Ga", 0.0, 0.0, 0.3684], ["Ga", 0.1667, 0.3333, 0.3684], ["Ga", 0.3333, 0.6667, 0.3684], ["Ga", 0.3333, 0.1667, 0.3684], ["Ga", 0.5, 0.5, 0.3684], ["Ga", 0.6667, 0.8333, 0.3684], ["Ga", 0.5, 0.0, 0.3684], ["Ga", 0.6667, 0.3333, 0.3684], ["Ga", 0.8333, 0.6667, 0.3684], ["Ga", 0.8333, 0.1667, 0.3684], ["N", 0.1667, 0.6667, 0.3551], ["N", 0.3333, 1.0, 0.3551], ["N", 0.1667, 0.1667, 0.3551], ["N", 0.3333, 0.5, 0.3551], ["N", 0.5, 0.8333, 0.3551], ["N", 0.5, 0.3333, 0.3551], ["N", 0.6667, 0.6667, 0.3551], ["N", 0.8333, 1.0, 0.3551], ["N", 0.6667, 0.1667, 0.3551], ["N", 0.8333, 0.5, 0.3551], ["N", 0.0, 0.8333, 0.3551], ["N", 1.0, 0.3333, 0.3551], ["H", 0.3333, 1.0, 0.3338], ["H", 0.1667, 0.1667, 0.3338], ["H", 0.3333, 0.5, 0.3338], ["H", 0.5, 0.8333, 0.3338], ["H", 0.6667, 0.6667, 0.3338], ["H", 0.6667, 0.1667, 0.3338], ["H", 0.8333, 0.5, 0.3338], ["H", 0.0, 0.8333, 0.3338], ["H", 1.0, 0.3333, 0.3338], ["Ga", 0.9998, 0.5003, 0.0016], ["Ga", 0.1678, 0.8371, 0.9992], ["Ga", 0.9951, 0.9979, 0.0006], ["Ga", 0.1691, 0.3327, 0.0008], ["Ga", 0.3332, 0.6686, 0.0009], ["Ga", 0.3315, 0.1663, 0.9993], ["Ga", 0.5041, 0.5057, 0.996], ["Ga", 0.6661, 0.8365, 0.0009], ["Ga", 0.4971, 0.9999, 0.9988], ["Ga", 0.6666, 0.3344, 0.0063], ["Ga", 0.8337, 0.6663, 0.9963], ["Ga", 0.8378, 0.1696, 0.9999], ["N", 0.1674, 0.6711, 0.0137], ["N", 0.3338, 0.0018, 0.0132], ["N", 0.1645, 0.1639, 0.0138], ["N", 0.3382, 0.5021, 0.0127], ["N", 0.4993, 0.8358, 0.0138], ["N", 0.4995, 0.3372, 0.0121], ["N", 0.6684, 0.6678, 0.012], ["N", 0.832, 0.0013, 0.0143], ["N", 0.6665, 0.1665, 0.0128], ["N", 0.8323, 0.5021, 0.0138], ["N", 0.999, 0.8316, 0.0126], ["N", 0.0022, 0.3346, 0.0142], ["Ga", 0.1674, 0.6682, 0.0541], ["Ga", 0.3331, 0.9997, 0.0537], ["Ga", 0.1659, 0.1659, 0.054], ["Ga", 0.3346, 0.5005, 0.0535], ["Ga", 0.5, 0.8337, 0.0541], ["Ga", 0.4979, 0.3344, 0.054], ["Ga", 0.667, 0.6663, 0.053], ["Ga", 0.8334, 0.9999, 0.0544], ["Ga", 0.6665, 0.1647, 0.0544], ["Ga", 0.8347, 0.5025, 0.0546], ["Ga", 0.9998, 0.8327, 0.0534], ["Ga", 0.0005, 0.3332, 0.0543], ["N", 0.0, 0.5, 0.0675], ["N", 0.1667, 0.8333, 0.0675], ["N", 0.0, 0.0, 0.0675], ["N", 0.1667, 0.3333, 0.0675], ["N", 0.3333, 0.6667, 0.0675], ["N", 0.3333, 0.1667, 0.0675], ["N", 0.5, 0.5, 0.0675], ["N", 0.6667, 0.8333, 0.0675], ["N", 0.5, 0.0, 0.0675], ["N", 0.6667, 0.3333, 0.0675], ["N", 0.8333, 0.6667, 0.0675], ["N", 0.8333, 0.1667, 0.0675], ["Ga", 0.0, 0.5, 0.1083], ["Ga", 0.1667, 0.8333, 0.1083], ["Ga", 0.0, 0.0, 0.1083], ["Ga", 0.1667, 0.3333, 0.1083], ["Ga", 0.3333, 0.6667, 0.1083], ["Ga", 0.3333, 0.1667, 0.1083], ["Ga", 0.5, 0.5, 0.1083], ["Ga", 0.6667, 0.8333, 0.1083], ["Ga", 0.5, 0.0, 0.1083], ["Ga", 0.6667, 0.3333, 0.1083], ["Ga", 0.8333, 0.6667, 0.1083], ["Ga", 0.8333, 0.1667, 0.1083], ["N", 0.1667, 0.6667, 0.1217], ["N", 0.3333, 1.0, 0.1217], ["N", 0.1667, 0.1667, 0.1217], ["N", 0.3333, 0.5, 0.1217], ["N", 0.5, 0.8333, 0.1217], ["N", 0.5, 0.3333, 0.1217], ["N", 0.6667, 0.6667, 0.1217], ["N", 0.8333, 1.0, 0.1217], ["N", 0.6667, 0.1667, 0.1217], ["N", 0.8333, 0.5, 0.1217], ["N", 0.0, 0.8333, 0.1217], ["N", 1.0, 0.3333, 0.1217], ["Ga", 0.1667, 0.6667, 0.1625], ["Ga", 0.3333, 1.0, 0.1625], ["Ga", 0.1667, 0.1667, 0.1625], ["Ga", 0.3333, 0.5, 0.1625], ["Ga", 0.5, 0.8333, 0.1625], ["Ga", 0.5, 0.3333, 0.1625], ["Ga", 0.6667, 0.6667, 0.1625], ["Ga", 0.8333, 1.0, 0.1625], ["Ga", 0.6667, 0.1667, 0.1625], ["Ga", 0.8333, 0.5, 0.1625], ["Ga", 0.0, 0.8333, 0.1625], ["Ga", 1.0, 0.3333, 0.1625], ["N", 0.0, 0.5, 0.1758], ["N", 0.1667, 0.8333, 0.1758], ["N", 0.0, 0.0, 0.1758], ["N", 0.1667, 0.3333, 0.1758], ["N", 0.3333, 0.6667, 0.1758], ["N", 0.3333, 0.1667, 0.1758], ["N", 0.5, 0.5, 0.1758], ["N", 0.6667, 0.8333, 0.1758], ["N", 0.5, 0.0, 0.1758], ["N", 0.6667, 0.3333, 0.1758], ["N", 0.8333, 0.6667, 0.1758], ["N", 0.8333, 0.1667, 0.1758], ["Ga", 0.0, 0.5, 0.2166], ["Ga", 0.1667, 0.8333, 0.2166], ["Ga", 0.0, 0.0, 0.2166], ["Ga", 0.1667, 0.3333, 0.2166], ["Ga", 0.3333, 0.6667, 0.2166], ["Ga", 0.3333, 0.1667, 0.2166], ["Ga", 0.5, 0.5, 0.2166], ["Ga", 0.6667, 0.8333, 0.2166], ["Ga", 0.5, 0.0, 0.2166], ["Ga", 0.6667, 0.3333, 0.2166], ["Ga", 0.8333, 0.6667, 0.2166], ["Ga", 0.8333, 0.1667, 0.2166], ["N", 0.1667, 0.6667, 0.23], ["N", 0.3333, 1.0, 0.23], ["N", 0.1667, 0.1667, 0.23], ["N", 0.3333, 0.5, 0.23], ["N", 0.5, 0.8333, 0.23], ["N", 0.5, 0.3333, 0.23], ["N", 0.6667, 0.6667, 0.23], ["N", 0.8333, 1.0, 0.23], ["N", 0.6667, 0.1667, 0.23], ["N", 0.8333, 0.5, 0.23], ["N", 0.0, 0.8333, 0.23], ["N", 1.0, 0.3333, 0.23], ["H", 0.3333, 1.0, 0.2512], ["H", 0.1667, 0.1667, 0.2512], ["H", 0.3333, 0.5, 0.2512], ["H", 0.5, 0.8333, 0.2512], ["H", 0.6667, 0.6667, 0.2512], ["H", 0.6667, 0.1667, 0.2512], ["H", 0.8333, 0.5, 0.2512], ["H", 0.0, 0.8333, 0.2512], ["H", 1.0, 0.3333, 0.2512], ["O", 0.0022, 0.3155, 0.9135], ["O", 0.9139, 0.9921, 0.8044], ["O", 0.6331, 0.5143, 0.6762], ["O", 0.174, 0.8513, 0.9591], ["Zn", 0.3886, 0.1126, 0.7928], ["Zn", 0.0031, 0.1733, 0.9434], ["O", 0.1683, 0.3333, 0.6241], ["O", 0.7974, 0.4504, 0.8896], ["O", 0.1232, 0.4874, 0.8699], ["O", 0.3527, 0.5156, 0.6817], ["O", 0.6696, 0.3491, 0.6221], ["Zn", 0.5322, 0.5783, 0.7026], ["Zn", 0.3831, 0.8383, 0.7622], ["O", 0.5575, 0.3285, 0.922], ["Zn", 0.6558, 0.0112, 0.7799], ["Zn", 0.4195, 0.716, 0.8206], ["O", 0.8421, 0.4182, 0.7631], ["Zn", 0.8836, 0.3557, 0.8002], ["Zn", 0.3337, 0.8391, 0.9428], ["Zn", 0.1492, 0.9329, 0.7614], ["N", 0.5356, 0.1324, 0.8654], ["N", 0.0764, 0.5151, 0.7999], ["O", 0.3444, 0.3073, 0.879], ["O", 0.6355, 0.2618, 0.7205], ["Zn", 0.3107, 0.5953, 0.8854], ["Zn", 0.6718, 0.018, 0.9461], ["Zn", 0.1651, 0.7125, 0.876], ["Tm", 0.1375, 0.1332, 0.8114], ["O", 0.4072, 0.4795, 0.7379], ["O", 0.3077, 0.1332, 0.7553], ["O", 0.6321, 0.557, 0.8488], ["O", 0.1218, 0.4827, 0.7351], ["Zn", 0.8079, 0.7437, 0.735], ["Zn", 0.0072, 0.67, 0.9451], ["O", 0.3292, 0.6713, 0.9623], ["O", 0.5369, 0.1686, 0.665], ["O", 0.4922, 0.4922, 0.624], ["Zn", 0.2137, 0.3257, 0.6906], ["Zn", 0.4102, 0.1989, 0.8623], ["Zn", 0.9977, 0.3291, 0.6416], ["Zn", 0.1825, 0.6792, 0.6444], ["Tm", 0.7041, 0.5471, 0.9216], ["O", 0.3687, 0.8347, 0.6635], ["O", 0.1726, 0.3315, 0.9628], ["O", 0.43, 0.6261, 0.8554], ["O", 0.3782, 0.2326, 0.8211], ["O", 0.9647, 0.9045, 0.7541], ["O", 0.323, 0.6534, 0.6222], ["O", 0.9777, 0.9884, 0.9618], ["Zn", 0.639, 0.9031, 0.7194], ["O", 0.0808, 0.9018, 0.6744], ["Zn", 0.6493, 0.1661, 0.6335], ["Zn", 0.2704, 0.2829, 0.7467], ["Zn", 0.5101, 0.6233, 0.7707], ["N", 0.7, 0.7487, 0.9078], ["Zn", 0.4979, 0.8274, 0.6395], ["Tm", 0.3569, 0.3179, 0.9299], ["N", 0.8351, 0.6599, 0.9567], ["O", 0.8377, 0.4005, 0.6782], ["Tm", 0.4994, 0.6871, 0.9349], ["O", 0.026, 0.7115, 0.8546], ["Zn", 0.0391, 0.576, 0.7574], ["Zn", 0.7591, 0.5156, 0.7817], ["Zn", 0.4498, 0.1153, 0.733], ["O", 0.4953, 0.0506, 0.7711], ["O", 0.1635, 0.8328, 0.624], ["Zn", 0.1706, 0.1644, 0.638], ["Zn", 0.1759, 0.439, 0.7777], ["Tm", 0.6582, 0.2338, 0.9024], ["O", 0.7531, 0.0532, 0.6829], ["Zn", 0.1263, 0.4499, 0.8313], ["Zn", 0.7377, 0.4602, 0.7048], ["O", 0.1785, 0.772, 0.7662], ["O", 0.5207, 0.8111, 0.7876], ["Zn", 0.0164, 0.7388, 0.6961], ["Zn", 0.8201, 0.0353, 0.8337], ["Zn", 0.318, 0.5901, 0.7238], ["Zn", 0.819, 0.8238, 0.944], ["O", 0.3648, 0.5249, 0.7992], ["O", 0.6613, 0.8424, 0.9623], ["Tm", 0.8172, 0.5562, 0.8454], ["O", 0.3136, 0.9922, 0.7048], ["O", 0.8266, 0.1717, 0.6242], ["Zn", 0.9701, 0.4546, 0.8947], ["Tm", 0.1141, 0.2558, 0.8826], ["Zn", 0.155, 0.0172, 0.9457], ["Tm", 0.129, 0.7531, 0.8141], ["O", 0.3244, 0.1671, 0.9619], ["O", 0.7611, 0.1501, 0.8109], ["O", 0.0323, 0.3056, 0.6799], ["O", 0.6567, 0.889, 0.8534], ["O", 0.103, 0.6381, 0.9139], ["Zn", 0.9442, 0.0727, 0.7618], ["Zn", 0.6655, 0.6565, 0.6444], ["Zn", 0.3342, 0.5065, 0.6416], ["O", 0.3361, 0.1574, 0.6223], ["Zn", 0.8603, 0.8081, 0.7914], ["O", 0.6859, 0.7602, 0.7099], ["Zn", 0.3168, 0.8106, 0.7019], ["O", 0.8379, 0.6602, 0.6263], ["O", 0.1856, 0.9665, 0.8039], ["Zn", 0.6297, 0.7058, 0.8683], ["O", 0.1251, 0.2409, 0.7756], ["O", 0.313, 0.7954, 0.8438], ["N", 0.4367, 0.7899, 0.7275], ["O", 0.6687, 0.0399, 0.906], ["O", 0.1397, 0.1455, 0.9183], ["O", 0.5143, 0.5154, 0.9565], ["Zn", 0.6378, 0.198, 0.8316], ["Tm", 0.4987, 0.916, 0.8715], ["Zn", 0.7635, 0.2399, 0.7458], ["O", 0.497, 0.9952, 0.9604], ["O", 0.886, 0.6264, 0.7228], ["O", 0.2867, 0.2117, 0.6717], ["Zn", 0.7924, 0.9974, 0.6464], ["N", 0.6631, 0.8204, 0.629], ["O", 0.1228, 0.6529, 0.6842], ["O", 0.1095, 0.1699, 0.7177], ["Tm", 0.4954, 0.3308, 0.6514], ["O", 0.4933, 0.994, 0.6206], ["Tm", 0.411, 0.4348, 0.8366], ["O", 0.1725, 0.3052, 0.8379], ["Zn", 0.1776, 0.0552, 0.7022], ["O", 0.9991, 0.507, 0.9643], ["Zn", 0.6941, 0.1932, 0.6877], ["Tm", 0.3263, 0.996, 0.6554], ["Zn", 0.7824, 0.9501, 0.8914], ["Zn", 0.8407, 0.4907, 0.6427], ["O", 0.3256, 0.4943, 0.9163], ["O", 0.9046, 0.6712, 0.8054], ["Zn", 0.92, 0.145, 0.7078], ["O", 0.9935, 0.0095, 0.625], ["O", 0.7325, 0.3847, 0.8171], ["O", 0.8396, 0.1646, 0.962], ["Zn", 0.0257, 0.4628, 0.6979], ["Tm", 0.1485, 0.487, 0.9406], ["O", 0.3966, 0.7838, 0.9075], ["O", 0.009, 0.5009, 0.6249], ["N", 0.7847, 0.0765, 0.7437], ["O", 0.6959, 0.6459, 0.771], ["Zn", 0.9961, 0.8408, 0.6385], ["O", 0.9328, 0.0794, 0.8681]]}, "definitions": "The barrier for holes is the channel's valence edge less the insulator's, and that for electrons is the insulator's conduction edge less the channel's. By our own rule, the glass's valence edge passes over one filled level for every 20 anions, which in oxides usually puts it 0.2 to 0.7 eV under the highest, and with nitrogen can put it further. Its conduction edge passes over up to as many empty levels that are spread over fewer than ten atoms.", "run_times": ["r²SCAN and HSE06 on the channel's crystal in our DFT code (4 atoms): 11 s on 16 vCPUs (Intel Xeon).", "melt, quench and vibrations of the glass with PET-MAD, 6 runs (133 atoms): 1,304 to 1,911 s each on 4 vCPUs (Intel Xeon).", "r²SCAN relaxation of the glass in our DFT code, 6 runs (133 atoms): 238 to 992 s each on 16 vCPUs (AMD EPYC, Intel Xeon).", "levels of the glass in our DFT code, once with HSE06 and twice with dielectric-dependent PBE0, 6 runs (133 atoms): 801 to 1,155 s each on 16 vCPUs (Intel Xeon).", "melt and quench of the insulator on the channel with PET-MAD, 10 runs (310 atoms): 680 to 1,289 s each on 16 vCPUs (AMD EPYC, Intel Xeon).", "r²SCAN relaxation of the stack in our DFT code, 10 runs (400 atoms): 416 to 862 s each on 16 vCPUs (AMD EPYC, Intel Xeon)."]}